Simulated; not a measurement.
{"formula": "RaBiO2Br", "space_group": "Cmcm", "property": "relaxed structure and formation energy", "method": {"name": "r²SCAN+rVV10", "program": "dft", "known_error": "On compounds with a large volume per atom in our tests, it missed measured formation enthalpies by 0.06 eV per atom and volumes by 1.7% on average."}, "notes": ["A learned potential took the relaxation's first steps, and DFT finished it. No distortion of lower symmetry was looked for, except any that an order of spins or orbitals brings, so the crystal may be unstable against one.", "The values with spin–orbit coupling rest on a further run, with no atom moved. All the others leave it out. In our tests on four compounds of Pb, formation energies lay 0.12 eV per atom below measured enthalpies on average without the coupling, and 0.03 below with it.", "The hull is built from a list of measured and predicted phases of these elements, in the same method. Most of those were relaxed by a learned potential and then loosely by DFT, which in a few left the potential's cell as it was.", "Without spin–orbit coupling, which lowers free atoms of Tl, Pb, Bi and Po, the cohesive energy is too high.", "The formation energy is relative to bcc Ra, rhombohedral Bi, O₂ molecules and solid Br₂.", "Our list of phases has no other structure of this formula, so none was compared.", "Nearly all the compounds of Ra from which the hull is built are copies of like elements' compounds, so a missing competing phase is likelier than usual.", "Radium has no stable isotope, so this crystal is radioactive.", "Without spin–orbit coupling, a wide gap in r²SCAN+rVV10 of an oxide of Bi is typically within about 10% of the measured edge of absorption.", "With spin–orbit coupling a gap in r²SCAN+rVV10 is usually too narrow, so it needn't be nearer the real one than the gap without."], "structure": {"cell": {"a": 6.08, "b": 13.595, "c": 5.802}, "sites": [["Ra", "4c", 0, 0.116, 0.25], ["Bi", "4c", 0, 0.4286, 0.25], ["O", "8e", 0.2796, 0, 0], ["Br", "4c", 0, 0.7505, 0.25]], "relaxed_in": "r²SCAN+rVV10", "before_relaxation": {"source": "a calculated one, made by putting other elements into a structure from the Materials Project or the Crystallography Open Database, with its cell estimated from like compounds, by learned potentials and a fit to DFT's volumes", "space_group": "Cmcm", "cell": {"a": 6.167, "b": 13.842, "c": 5.871}, "sites": [["Ra", "4c", 0, 0.113, 0.25], ["Bi", "4c", 0, 0.4298, 0.25], ["O", "8e", 0.28, 0, 0], ["Br", "4c", 0, 0.749, 0.25]]}}, "values": {"formation_energy_eV_per_atom": -2.126, "energy_above_hull_meV_per_atom": 0, "cohesive_energy_eV_per_atom": 4.41, "band_gap_eV": 3.41, "gap_is_direct": false, "least_direct_gap_eV": 3.45, "density_g_per_cm3": 7.57, "volume_Å3_per_atom": 23.98, "magnetic_order": "none", "formation_energy_with_spin_orbit_eV_per_atom": -2.047, "band_gap_with_spin_orbit_eV": 3.14, "least_direct_gap_with_spin_orbit_eV": 3.18, "dimensions_of_bonding": 3, "is_polar": false, "nearest_neighbours_Å": {"Bi–O": 2.2, "Ra–O": 2.74, "Ra–Br": 3.42}, "neighbours": {"Ra": "4 O at 2.74 Å and 4 Br (2 at 3.42 and 2 at 3.55 Å) [RaO₄Br₄ square antiprism]", "Bi": "4 O at 2.20 Å [BiO₄, all to one side, with angles of 75, 82 and 128°]", "O": "2 Bi at 2.20 Å (105° apart) and 2 Ra at 2.74 Å", "Br": "4 Ra (2 at 3.42 and 2 at 3.55 Å)"}, "shortest_distances_of_other_pairs_Å": {"Bi–Bi": 3.49, "Ra–Bi": 3.97}, "lowest_mixture_of_other_formulas": [{"formula": "RaBi2O4", "space_group": "C2/m", "share_of_atoms": 0.7, "formation_energy_eV_per_atom": -1.82, "structure_is_by_analogy": true}, {"formula": "RaBr2", "space_group": "Pnma", "share_of_atoms": 0.3, "formation_energy_eV_per_atom": -2.511, "structure_is_by_analogy": true}], "energy_above_that_mixture_meV_per_atom": -98}, "notes_on_the_results": {"notes": ["Through its 4 O and 4 Br, Ra shares edges with 6 Ra and 2 Bi, and corners with 4 Ra and 4 Bi. Through its 4 O, Bi shares edges with 2 Ra and 2 Bi, and corners with 4 Ra.", "The relaxed crystal is itself among the listed phases, one built by analogy with a form of BaBiO₂Br.", "No moments survive from a start with parallel spins.", "The band gap is indirect, from the zone-boundary point k = (0.5, 0.5, 0) to a point near k = (0.35, 0, 0). At their nearest, the two edges' k-points lie 0.28 Å⁻¹ apart. The least direct gap lies at a point near k = (0.38, 0, 0). Here k is in the reciprocal axes of the conventional cell."]}, "run_times": {"relaxation_and_ground_state": ["r²SCAN+rVV10 single point, 3 runs (10 atoms): from 18 s (36 k-points) to 54 s (36 k-points, spin-polarised) on 4 vCPUs, summing to 92 s.", "r²SCAN+rVV10 relaxation (10 atoms, 36 k-points, 7 steps): 1.8 min on 4 vCPUs (Intel Xeon).", "r²SCAN+rVV10 single point with band energies, 3 runs (10 atoms, 36 k-points): from 26 s (bands at 33 k-points) to 49 s (bands at 25 k-points) on 4 vCPUs (Intel Xeon), summing to 1.9 min.", "r²SCAN+rVV10+SOC single point with band energies (10 atoms, 36 k-points, bands at 13 k-points): 2.2 min on 4 vCPUs (Intel Xeon).", "r²SCAN+rVV10+SOC single point with band energies (10 atoms, 36 k-points, with a search for the band edges over many further k-points): 12 s on one H100 GPU.", "Together these used 30 vCPU-minutes and 12 s of an H100."]}}